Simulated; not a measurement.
{"formula": "ThRuSi3", "space_group": "I4mm", "property": "phonon-limited electrical resistivity", "method": {"name": "Harmonic phonons and their coupling to the electrons by linear response in r²SCAN, without spin–orbit coupling, and then the Boltzmann equation, whose result our own script scales to the converged plasma energy", "program": "dft", "known_error": "In our tests it gave 0.35 to 1.6 times the measured resistivities of 37 compounds, and typically 0.85 times."}, "notes": ["The mesh of phonons stands for a supercell 12 Å wide. The electrons' smearing of 0.4 eV, with which the phonons were calculated, can hide a weak charge-density wave. For the sums over the Fermi surface, the phonons and their coupling were interpolated onto a much denser mesh.", "The resistivity that is given without an axis is the inverse of the conductivity's mean over directions, the mean free path is a mean too, and the plasma energy a root mean square.", "Spin–orbit coupling is left out, which may matter with Th.", "In our tests on 20 superconductors, λ in r²SCAN was typically 1.5 times the value inferred from experiment."], "caution": "Some of these results are doubtful; see the notes after them.", "values": {"resistivity_300K_microohm_cm": 28, "resistivity_by_axis_300K_microohm_cm": {"a": 31, "c": 23}, "resistivity_rise_300K_percent_per_K": 0.39, "resistivity_77K_microohm_cm": 3.5, "resistivity_of_8nm_wire_along_best_of_three_axes_300K_microohm_cm": 38, "current_weighted_mean_free_path_300K_nm": 7.7, "drude_lifetime_300K_fs": 13, "electronic_thermal_conductivity_by_wiedemann_franz_300K_W_per_m_K": 26, "plasma_energy_eV": 3.7, "plasma_energy_by_axis_eV": {"a": 3.5, "c": 4.1}, "root_mean_square_fermi_speed_1e6_m_per_s": 0.54, "states_of_both_spins_at_fermi_level_per_eV_per_atom": 0.32, "electron_phonon_coupling_lambda": 0.37, "transport_electron_phonon_coupling": 0.35, "phonon_energy_below_which_half_of_the_transport_coupling_lies_meV": 19, "phonon_energy_below_which_half_of_the_resistivity_at_77K_lies_meV": 16}, "structure": {"cell": {"a": 4.228, "c": 9.903}, "sites": [["Th", "2a", 0, 0, 0], ["Ru", "2a", 0, 0, 0.3394], ["Si", "2a", 0, 0, 0.5766], ["Si", "4b", 0, 0.5, 0.232]], "relaxed_in": "r²SCAN", "starting_structure": "a calculated one from the Materials Project"}, "ground_state": {"method": "r²SCAN", "program": "dft", "energy_above_hull_meV_per_atom": 0, "magnetic_order": "none"}, "notes_on_the_results": {"notes": ["In μΩ cm, the resistivity is 1207 times the transport coupling, λ_tr, over the square of the plasma energy in eV, times 0.92 for how fully 300 K excites the phonons, and times 1.00 for the rest: the current favours the states that scatter least, and the bands change within kT of the Fermi level. The rise with temperature and the value at 77 K are by Ziman's formula, which at 77 K lay 10 to 80% above the full Boltzmann equation in our tests.", "The wire is a square one along c, the best of three directions at right angles, whose walls scatter every electron diffusely. Wires in other directions may differ: in our two tests on cubic metals, they gave up to 7% more in NiAl, and about twice as much in ReO₃.", "The mean free path isn't scaled to the converged plasma energy, and its convergence with the mesh for the Fermi surface wasn't checked. With an eighth of the points on the mesh for the Fermi surface, the resistivity comes out within 1%, and the wire's differs by under 1%. The full mesh's density of states is within 3% of the converged one. The phonons' own mesh wasn't refined. At q = (0.5, 0, 0.5) in the reciprocal axes of the cell that is given, where a distortion would double the primitive cell, the phonons are merely interpolated, so an instability there could be missed."]}, "run_times": {"this_property": ["r²SCAN single point, 2 runs (5 atoms): 4 s (128 k-points) and 16 s (972 k-points) on 4 vCPUs.", "r²SCAN relaxation (5 atoms, 512 k-points, 4 steps): 19 s on 4 vCPUs (Intel Xeon).", "r²SCAN DFPT electron–phonon coupling with its ground state, Boltzmann resistivity and Eliashberg equations (5 atoms, 432 k-points, 16-point q-mesh, 8,192-point fine k- and q-mesh): 23 min on 16 vCPUs (AMD EPYC).", "Together these used 6.3 vCPU-hours."]}}